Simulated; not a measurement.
{"material": "amorphous B₀.₇Ga₀.₃O₁.₂₉N₀.₁₄ on GaAs", "family": "amorphous insulators on silicon, germanium and other cubic channels", "design": {"channel": "GaAs", "host": "B", "guest": "Ga", "share": 0.3, "nitrogen": 0.1}, "what": "band alignment of amorphous B₀.₇Ga₀.₃O₁.₂₉N₀.₁₄ and GaAs(001), as the mean of 10 stacks", "method": "A stack is periodic, with two abrupt interfaces on GaAs(001), and has no native oxide, interlayer, hydrogen or fixed charge. Both of the channel's faces end in Ga. The insulator has just enough extra anions to take the electrons of the faces' cut bonds. The insulator was melted and quenched between the faces by the learned potential PET-MAD, with every mass set to 25 u, under restraints that keep the channel whole, its back bonds free of anions, the anions apart and the film unpolarised. Then r²SCAN relaxed it for up to about eight steps at one k-point, with the channel's inner planes held, and lined up the two sides by the potentials at their atoms. The insulator's edges are medians over 6 cells of the glass alone, which PET-MAD quenched and r²SCAN relaxed. They are from PBE0 with 1/ε∞ of exact exchange, in one snapshot of PET-MAD's zero-point and 300 K vibrations. The channel's edges are HSE06's at r²SCAN's lattice, with the valence edge raised as spin–orbit coupling raises r²SCAN's. The code is our DFT code, but for the channel's lattice and spin–orbit shift and the glass's ε∞, which are VASP's. The optical permittivity is from r²SCAN in VASP.", "check_against_measurements": {"summary": "This method failed its check, against internal photoemission from one group on 12 channels and photoemission from seven groups on silicon. Between channels, a change in the insulator's conduction edge over the channel's valence edge was 0.68 eV off (root mean square), where 0.5 was allowed and predicting no change gives 0.70. A change of insulator was 0.69 eV off for electrons, against 0.64, and 0.87 for holes, against 0.92. Without silica, both were about twice as far off as predicting no change. Against internal photoemission, the conduction edges of insulators other than silica lay 0.5 eV too low on silicon, on average, and 0.5 eV too high on germanium. Barriers for holes were 0.7 eV too high on average, and Al₂O₃'s and HfO₂'s on silicon 0.9 to 2.3 eV too high. Nine of the alloy channels weren't compared, SiGe among them. The channel's gap, which the barrier for electrons subtracts, is unchecked, as are the density, the permittivity and the bonds.", "properties": {}}, "caveats": ["The potential feels no long-range field, and it sets where the ions near the interface end up, and so the interface's dipole. Melting eight pairs again in r²SCAN moved their mean barriers by up to 0.7 eV, and the standard errors leave that out.", "A stack has a gap if r²SCAN gives it over 0.3 eV at its one k-point. The others are averaged in, and the mean is unsound if they are the majority.", "By our own rule, a cell is partly crystallised if its cations' strongest Bragg peak is over half a perfect crystal's. Glassy ones have 0.15 to 0.4 of it, and some lie between.", "The hybrid's gaps of these glasses can miss those of real films by about 2 eV either way. Silica's is 9.9 eV against a measured 8.9 (Afanas'ev and Stesmans, 2000)."], "percent_of_stacks_with_a_gap": 80.0, "channel_gap_ev": 1.231, "values": {"electron_barrier_ev": 2.097, "hole_barrier_ev": 3.828, "insulator_gap_ev": 7.156, "density_g_cm3": 2.538, "optical_permittivity": 2.407}, "standard_errors_of_sampling": {"electron_barrier_ev": 0.269, "hole_barrier_ev": 0.268, "insulator_gap_ev": 0.196, "density_g_cm3": 0.086, "optical_permittivity": 0.052}, "standard_deviation_between_stacks_ev": 0.775, "with_the_glass_edges_from": {"r2scan": {"electron_barrier_ev": 1.125, "hole_barrier_ev": 1.866}, "hse06": {"electron_barrier_ev": 1.499, "hole_barrier_ev": 2.6}, "dielectric_dependent_pbe0_at_rest": {"electron_barrier_ev": 2.396, "hole_barrier_ev": 3.945}}, "partly_crystallised_but_counted_with_the_rest": {"stacks": "0 of 10", "cells_of_the_glass": "0 of 6"}, "definitions": "The barrier for holes is the channel's valence edge less the insulator's, and that for electrons is the insulator's conduction edge less the channel's. By our own rule, the glass's valence edge passes over one filled level for every 20 anions, which in oxides usually puts it 0.2 to 0.7 eV under the highest, and with nitrogen can put it further. Its conduction edge passes over up to as many empty levels that are spread over fewer than ten atoms.", "run_times": ["r²SCAN and HSE06 on the channel's crystal in our DFT code (8 atoms): 46 s on 16 vCPUs (Intel Xeon).", "melt, quench and vibrations of the glass with PET-MAD, 6 runs (131 atoms): 2,959 to 3,102 s each on 4 vCPUs (AMD EPYC).", "r²SCAN relaxation of the glass in our DFT code, 6 runs (131 atoms): 230 to 887 s each on 16 vCPUs (AMD EPYC, Intel Xeon).", "levels of the glass in our DFT code, once with HSE06 and twice with dielectric-dependent PBE0, 6 runs (131 atoms): 366 to 806 s each on 16 vCPUs (AMD EPYC, Intel Xeon).", "melt and quench of the insulator on the channel with PET-MAD, 10 runs (267 atoms): 1,077 to 2,590 s each on 16 vCPUs (AMD EPYC).", "r²SCAN relaxation of the stack in our DFT code, 10 runs (267 atoms): 258 to 478 s each on 16 vCPUs (AMD EPYC, Intel Xeon)."]}